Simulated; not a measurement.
{"formula": "NbMo4Ir5", "space_group": "P4/mmm", "property": "relaxed structure and formation energy", "method": {"name": "r²SCAN", "program": "dft", "known_error": "On alloys and other crystals with few anions or none in our tests, it missed measured formation enthalpies by 0.05 eV per atom and volumes by 1.5% on average. Its competing phases and elements may have used any of our builds. Put on one zero, their energies agreed within 0.13 meV per atom in nine of ten, but about one magnetic run in fifty ended in another state."}, "notes": ["A learned potential took the relaxation's first steps, and DFT finished it. No distortion of lower symmetry was looked for, except any that an order of spins or orbitals brings, so the crystal may be unstable against one.", "The values with spin–orbit coupling rest on a further run, with no atom moved. All the others leave it out.", "The hull is built from a list of measured and predicted phases of these elements, in the same method. Most of those were relaxed by a learned potential and then loosely by DFT, which in a few left the potential's cell as it was.", "In our tests the cohesive energies of 22 transition metals missed by 0.4 eV per atom on average, and a compound carries its elements' errors in proportion.", "The states at the Fermi level are averaged over about 0.1 eV.", "A label such as Mo1 counts that element's sites, in the structure's order.", "The formation energy is relative to bcc Nb, bcc Mo and fcc Ir.", "Our list of phases has no other structure of this formula, so none was compared."], "values": {"formation_energy_eV_per_atom": -0.37, "energy_above_hull_meV_per_atom": 41, "cohesive_energy_eV_per_atom": 6.83, "band_gap_eV": 0.0, "states_at_fermi_level_per_eV_per_atom": 0.55, "unenhanced_sommerfeld_coefficient_mJ_per_K2_per_mol_of_atoms": 1.3, "density_g_per_cm3": 15.96, "volume_Å3_per_atom": 14.96, "magnetic_order": "none", "formation_energy_with_spin_orbit_eV_per_atom": -0.372, "band_gap_with_spin_orbit_eV": 0.0, "states_at_fermi_level_with_spin_orbit_per_eV_per_atom": 0.56, "dimensions_of_bonding": 3, "is_polar": false, "nearest_neighbours_Å": {"Mo–Ir": 2.71, "Nb–Nb": 2.77}, "neighbours": {"Nb": "4 Nb at 2.77 Å and 8 Ir at 2.83 Å [cuboctahedron]", "Mo1": "8 Ir (4 at 2.71 and 4 at 2.78 Å) and 4 Mo at 2.77 Å [cuboctahedron]", "Mo2": "8 Ir (4 at 2.74 and 4 at 2.76 Å) and 4 Mo at 2.77 Å [cuboctahedron]", "Ir1": "8 Mo at 2.76 Å and 4 Ir at 2.77 Å [cuboctahedron]", "Ir2": "4 Mo at 2.71 Å, 4 Ir at 2.77 Å and 4 Nb at 2.83 Å [cuboctahedron]", "Ir3": "8 Mo (4 at 2.74 and 4 at 2.78 Å) and 4 Ir at 2.77 Å [cuboctahedron]"}, "shortest_distances_of_other_pairs_Å": {"Nb–Mo": 3.92}, "lowest_mixture_of_other_formulas": [{"formula": "MoIr", "space_group": "Pmma", "share_of_atoms": 0.4, "formation_energy_eV_per_atom": -0.34, "structure_is_from": "the Materials Project"}, {"formula": "NbIr3", "space_group": "P6_3/mmc", "share_of_atoms": 0.4, "formation_energy_eV_per_atom": -0.687, "structure_is_by_analogy": true}, {"formula": "Mo", "share_of_atoms": 0.2}], "energy_above_that_mixture_meV_per_atom": 41}, "structure": {"cell": {"a": 2.769, "c": 19.509}, "sites": [["Nb", "1a", 0, 0, 0], ["Mo", "2g", 0, 0, 0.2011], ["Mo", "2g", 0, 0, 0.4005], ["Ir", "1d", 0.5, 0.5, 0.5], ["Ir", "2h", 0.5, 0.5, 0.1051], ["Ir", "2h", 0.5, 0.5, 0.3021]], "relaxed_in": "r²SCAN", "before_relaxation": {"source": "a calculated one from the Alexandria database", "space_group": "P4/mmm", "cell": {"a": 2.78, "c": 19.726}, "sites": [["Nb", "1a", 0, 0, 0], ["Mo", "2g", 0, 0, 0.201], ["Mo", "2g", 0, 0, 0.4006], ["Ir", "1d", 0.5, 0.5, 0.5], ["Ir", "2h", 0.5, 0.5, 0.1051], ["Ir", "2h", 0.5, 0.5, 0.3022]]}}, "notes_on_the_results": {"notes": ["The NbIr₃ in the mixture lies 9 meV per atom below a measured form, which is in space group Pm-3m (COD 1538111).", "No lower state came from starting with parallel or opposed spins."]}, "run_times": {"relaxation_and_ground_state": ["The learned potential PET-MAD, first guess at the structure, which DFT may not use (10 atoms): 12 s on 4 vCPUs (AMD EPYC).", "r²SCAN single point, 10 runs (10 atoms): from 9 s (242 k-points, light settings) to 26 s (242 k-points, spin-polarised, light settings) on 4 vCPUs (AMD EPYC), summing to 2.7 min.", "r²SCAN single point, 2 runs (20 atoms, 128 k-points, spin-polarised, light settings): 14 s each on 16 vCPUs (AMD EPYC).", "r²SCAN relaxation (10 atoms, 242 k-points, 5 steps): 20 s on 4 vCPUs (AMD EPYC).", "r²SCAN single point with band energies (10 atoms, 288 k-points, bands at 167 k-points): 11 s on 16 vCPUs (AMD EPYC).", "r²SCAN single point with density of states (10 atoms, 162 k-points, 1,296-point k-mesh for the density of states): 22 s on 4 vCPUs (AMD EPYC).", "r²SCAN+SOC single point with density of states (10 atoms, 162 k-points, 1,296-point k-mesh for the density of states): 18 s on 16 vCPUs (AMD EPYC).", "Together these used 30 vCPU-minutes."]}}